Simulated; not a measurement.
{"formula": "CrSbSe", "space_group": "P2_13", "property": "Bader charges", "method": {"name": "r²SCAN, with Bader's analysis of the density", "program": "our DFT code", "known_error": "In our tests on over 100 crystals, our DFT code's and VASP's mean charges of an element differed by 0.01 e in the median, and by about 0.3 e at most, in perchlorates, where our DFT code's match a calculation with all the electrons."}, "notes": ["A Bader charge is not an oxidation state: in a salt it's usually smaller, and in an alloy it also counts how the atoms share the space.", "Our own script averages the atoms' charges, and gives any maximum of the density on a bond between two like atoms of a non-metal or metalloid to those atoms.", "The values leave out spin–orbit coupling.", "The remaining notes are on the crystal's structure and ground state.", "r²SCAN can choose the wrong magnetic order, or give one to a crystal that really has none."], "caution": "The crystal's structure or ground state is in some doubt; see the notes after the results.", "structure": {"cell": {"a": 6.403}, "sites": [["Cr", "4a", 0.2627, 0.2627, 0.2627], ["Sb", "4a", 0.6282, 0.6282, 0.6282], ["Se", "4a", 0.866, 0.866, 0.866]], "relaxed_in": "r²SCAN", "starting_structure": "a calculated one from the Alexandria database"}, "values": {"mean_charges_e": {"Cr": 0.98, "Sb": -0.12, "Se": -0.85}, "mean_basin_volumes_Å3": {"Cr": 12.5, "Sb": 27.6, "Se": 25.5}}, "ground_state": {"method": "r²SCAN", "program": "our DFT code", "energy_above_hull_meV_per_atom": 95, "magnetic_order": "ferromagnetic"}, "notes_on_the_results": {"notes": ["The remaining notes are on the crystal's structure and ground state.", "Without a U, the gap in r²SCAN of a compound with moments on an open d shell can be several times too narrow."]}, "run_times": {"this_property": ["Our DFT code, r²SCAN single point with Bader charges (12 atoms, 128 k-points, spin-polarised): 63 s on 4 vCPUs (AMD EPYC)."]}}